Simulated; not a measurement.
{"formula": "C7H8O4", "space_group": "P2_1/c", "property": "electric field gradients and quadrupole couplings", "method": {"name": "r²SCAN+rVV10", "program": "dft", "known_error": "In our tests on 74 crystals, 83 quadrupole couplings of various elements lay typically 10% from the measured ones, and within 25% four times in five, though small ones can be far off."}, "notes": ["The gradients are for atoms at rest. Vzz is the tensor's principal value of largest size. A coupling is the size of eQVzz/h, for the isotope's tabulated quadrupole moment Q (Stone, IAEA, INDC(NDS)-0833, 2021). A site's number counts its element's sites in the structure's order.", "Our tests had no ²H. Where water or a CH₃, NH₃ or NH₄ group turns, a measured coupling is an average, and can be far smaller.", "The remaining notes are on the crystal's structure and ground state.", "In a crystal of molecules, the gap in r²SCAN+rVV10 was typically 35 to 45% narrower than by G₀W₀ in our tests."], "caution": "Some of these results are doubtful; see the notes after them.", "values": {"sites": {"C1": {"Vzz_1e21_V_per_m2": -4.06, "asymmetry": 0.69}, "C2": {"Vzz_1e21_V_per_m2": 0.58, "asymmetry": 0.66}, "C3": {"Vzz_1e21_V_per_m2": -4.07, "asymmetry": 0.67}, "C4": {"Vzz_1e21_V_per_m2": 2.14, "asymmetry": 0.31}, "C5": {"Vzz_1e21_V_per_m2": 2.31, "asymmetry": 0.18}, "C6": {"Vzz_1e21_V_per_m2": 0.84, "asymmetry": 0.88}, "C7": {"Vzz_1e21_V_per_m2": 0.93, "asymmetry": 0.77}, "H1": {"Vzz_1e21_V_per_m2": 2.79, "asymmetry": 0.04, "isotope": "2H", "quadrupole_coupling_size_MHz": 0.193, "highest_NQR_line_MHz": 0.147}, "H2": {"Vzz_1e21_V_per_m2": 2.71, "asymmetry": 0.02, "isotope": "2H", "quadrupole_coupling_size_MHz": 0.187, "highest_NQR_line_MHz": 0.142}, "H3": {"Vzz_1e21_V_per_m2": 2.77, "asymmetry": 0.04, "isotope": "2H", "quadrupole_coupling_size_MHz": 0.191, "highest_NQR_line_MHz": 0.146}, "H4": {"Vzz_1e21_V_per_m2": 2.74, "asymmetry": 0.05, "isotope": "2H", "quadrupole_coupling_size_MHz": 0.19, "highest_NQR_line_MHz": 0.144}, "H5": {"Vzz_1e21_V_per_m2": 2.71, "asymmetry": 0.0, "isotope": "2H", "quadrupole_coupling_size_MHz": 0.187, "highest_NQR_line_MHz": 0.141}, "H6": {"Vzz_1e21_V_per_m2": 2.73, "asymmetry": 0.01, "isotope": "2H", "quadrupole_coupling_size_MHz": 0.188, "highest_NQR_line_MHz": 0.142}, "H7": {"Vzz_1e21_V_per_m2": 2.77, "asymmetry": 0.02, "isotope": "2H", "quadrupole_coupling_size_MHz": 0.192, "highest_NQR_line_MHz": 0.144}, "H8": {"Vzz_1e21_V_per_m2": 2.74, "asymmetry": 0.01, "isotope": "2H", "quadrupole_coupling_size_MHz": 0.189, "highest_NQR_line_MHz": 0.142}, "O1": {"Vzz_1e21_V_per_m2": 26.0, "asymmetry": 0.61, "Vzz_axis": "towards a neighbouring O", "isotope": "17O", "quadrupole_coupling_size_MHz": 16.1, "highest_NQR_line_MHz": 4.54}, "O2": {"Vzz_1e21_V_per_m2": -12.9, "asymmetry": 0.11, "Vzz_axis": "at 88° to its shortest bond (to C)", "isotope": "17O", "quadrupole_coupling_size_MHz": 7.99, "highest_NQR_line_MHz": 2.39}, "O3": {"Vzz_1e21_V_per_m2": 26.5, "asymmetry": 0.61, "Vzz_axis": "towards a neighbouring O", "isotope": "17O", "quadrupole_coupling_size_MHz": 16.4, "highest_NQR_line_MHz": 4.63}, "O4": {"Vzz_1e21_V_per_m2": -13.1, "asymmetry": 0.04, "Vzz_axis": "at 87° to its shortest bond (to C)", "isotope": "17O", "quadrupole_coupling_size_MHz": 8.11, "highest_NQR_line_MHz": 2.43}}}, "structure": {"cell": {"a": 9.347, "b": 6.335, "c": 11.26, "beta": 95.21}, "sites": [["C", "4e", 0.0351, 0.0342, 0.3487], ["C", "4e", 0.1933, 0.0587, 0.3466], ["C", "4e", 0.2199, 0.2299, 0.9028], ["C", "4e", 0.2531, 0.032, 0.2231], ["C", "4e", 0.2758, 0.6106, 0.9288], ["C", "4e", 0.3584, 0.6538, 0.7374], ["C", "4e", 0.4136, 0.6455, 0.869], ["H", "4e", 0.1662, 0.0097, 0.1533], ["H", "4e", 0.2119, 0.7552, 0.9245], ["H", "4e", 0.2904, 0.5598, 0.0216], ["H", "4e", 0.3089, 0.1777, 0.2035], ["H", "4e", 0.3009, 0.6973, 0.2194], ["H", "4e", 0.4427, 0.6416, 0.6767], ["H", "4e", 0.4689, 0.712, 0.4024], ["H", "4e", 0.4857, 0.5105, 0.8857], ["O", "4e", 0.0179, 0.6919, 0.0841], ["O", "4e", 0.0475, 0.0971, 0.6925], ["O", "4e", 0.0982, 0.1599, 0.95], ["O", "4e", 0.3261, 0.1239, 0.9167]], "relaxed_in": "r²SCAN+rVV10", "starting_structure": "a measured one from the Crystallography Open Database"}, "ground_state": {"method": "r²SCAN+rVV10", "program": "dft", "energy_above_hull_meV_per_atom": 335, "magnetic_order": "none"}, "notes_on_the_results": {"notes": ["By Löwdin's projections, O1's p orbital along the axis of Vzz holds 1.02 electrons, and the two across it 1.69 each on average; O3's p orbital along the axis of Vzz holds 1.02 electrons, and the two across it 1.69 each on average; O4's p orbital along the axis of Vzz holds 1.77 electrons, and the two across it 1.47 each on average. These counts move charge from anions to cations, so they compare only between sites with like neighbours, and to about 0.03 electron. In our tests such counts followed large changes of a gradient, but not always those of about 10%.", "Where the asymmetry is near 1, Vzz's sign and axis say little.", "The remaining notes are on the crystal's structure and ground state.", "Its volume ends 6% smaller than in the measured structure from which it began. The calculation leaves out thermal and zero-point expansion."]}, "run_times": {"this_property": ["r²SCAN+rVV10 single point with electric field gradients (76 atoms, 60 k-points): 17 s on 16 vCPUs (AMD EPYC).", "r²SCAN+rVV10 single point (76 atoms, 60 k-points): 49 s on 16 vCPUs (Intel Xeon).", "Together these used 18 vCPU-minutes."]}}